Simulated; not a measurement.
{"formula": "BaSrAgGe", "space_group": "F-43m", "property": "orbital make-up of the electronic states", "method": {"name": "r²SCAN, with Löwdin's projections of the states", "program": "our DFT code", "known_error": "In our tests on 61 crystals, our DFT code and VASP agreed within 0.05 eV on a centre and 1 point on a share nine times in ten, but another choice of orbitals often changes a share by 10 to 60% of itself, and typically moves a centre by 0.1 eV, or by 0.3 for an early metal's d and 0.7 for a metal's p."}, "notes": ["Our DFT code projects the states on free atoms' orbitals, made orthogonal by Löwdin's method, and our own script averages over energy, so counts and shares are approximate.", "A shell's centre is the mean energy of the middle 80% of its filled states, over all its element's atoms, and its marks are the means around their 10% and 90% points. Its count includes its share of the bonds, so a formally empty shell has one too.", "Energies are from the Fermi level, and states are counted down to −12 eV, or −17 for Ba 5p, Ge 4s and Ge 4p. A shell may have gaps between its marks, so its centre is a mean and needn't be a level. Weight in a distant band can pull a mark far out, and the centre too.", "Densities of states are of both spins, and are converged to about 5%, except beside narrow peaks and in dips. Those at the Fermi level are averaged over about 0.1 eV, so beside a steep edge they take in its tail.", "The rest of the states lies in shells that aren't named, such as most elements' outer s, or in no orbital, as between the atoms. Most metals' empty p shells aren't projected on, so their neighbours' counts and shares take in part of that weight.", "The empty d shells of Ba and Sr are projected on for the shares, and not for the counts.", "The d shells of Ba and Sr are wide enough to take in part of the neighbours' states, so their weight at the Fermi level can be too high.", "These states are calculated without spin–orbit coupling, which would split Ba 5p."], "structure": {"cell": {"a": 7.914}, "sites": [["Ba", "4a", 0, 0, 0], ["Sr", "4b", 0.5, 0.5, 0.5], ["Ag", "4c", 0.25, 0.25, 0.25], ["Ge", "4d", 0.75, 0.75, 0.75]], "relaxed_in": "r²SCAN", "starting_structure": "a calculated one from the Alexandria database"}, "values": {"filled_shells": {"Ba 5p": {"electrons_per_atom": 6.0, "centre_eV": -13.38, "lower_mark_eV": -13.4, "upper_mark_eV": -13.2}, "Ag 4d": {"electrons_per_atom": 9.9, "centre_eV": -4.44, "lower_mark_eV": -4.5, "upper_mark_eV": -4.4}, "Ge 4s": {"electrons_per_atom": 1.8, "centre_eV": -7.24, "lower_mark_eV": -7.4, "upper_mark_eV": -6.2}, "Ge 4p": {"electrons_per_atom": 4.0, "centre_eV": -0.79, "lower_mark_eV": -2.5, "upper_mark_eV": -0.2}}, "states_at_the_fermi_level_per_eV_per_atom": 0.7, "mean_states_per_eV_per_atom_in_ranges_from_the_fermi_level": {"−1.5 to 0 eV": 0.81, "−0.3 to 0 eV": 0.83, "0 to 0.3 eV": 0.36, "0 to 1.5 eV": 0.25}, "shares_at_the_fermi_level_percent": {"Ge 4p": 54, "Sr 4d": 17, "Ba 5d": 17, "Ag 4d": 2, "Ge 4s": 1, "the rest": 11}, "states_at_the_fermi_level_per_eV_per_atom_of_its_element": {"Ba 5d": 0.47, "Sr 4d": 0.48, "Ag 4d": 0.048, "Ge 4s": 0.017, "Ge 4p": 1.51}}, "ground_state": {"method": "r²SCAN", "program": "our DFT code", "energy_above_hull_meV_per_atom": 120, "magnetic_order": "none"}, "notes_on_the_results": {"notes": ["Within 1.5 eV of the Fermi level the density of states, per eV and atom and averaged over about 0.1 eV, is highest (1.17) at −0.45 eV. It stays above half of that from −1.13 to +0.08 eV. Within 1.5 eV of the Fermi level it is lowest (0.045) at +1.05 eV."]}, "run_times": {"this_property": ["Our DFT code, r²SCAN single point with density of states, 2 runs (4 atoms, 8×8×8 k-mesh, 15×15×15 k-mesh for the density of states): 38 to 44 s each on 4 vCPUs (Intel Xeon).", "Of these, the runs added for the analysis of the shells (methods run: r²SCAN) used 2.5 vCPU-minutes.", "Of these, the runs added for the analysis of the Fermi level (methods run: r²SCAN) used 2.9 vCPU-minutes.", "A calculation may also rest on runs that weren't added for it."]}}